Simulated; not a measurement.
{"series": "A metal's adatom takes a ligand from the terrace and desorbs (the metal and its face: Mo on Mo(110); the atoms of that element that it already has: 1; its other ligands, which are O atoms: 1; the atoms of that element on the cell's terrace: 1)", "what_changes": "the element that it takes", "about": "These values are gathered from the members' own records, and the series may have further members that aren't given here. A pair of members is compared in the methods that have both. The methods disagree on it if two put it in opposite orders, each by more than any stated margin, and it's otherwise too close to tell if one is within that margin. Signs are counted likewise. A percentage is null where the mean size is within the margin. Agreement between methods doesn't show that they're right.", "quantities": [{"quantity": "the reaction energy of the ligand's uptake, to the lowest adsorbed product found, in eV", "methods_and_checks": ["Plane-wave PAW DFT on slabs in the DFT code, with no zero-point terms. A learned potential proposed the structures, r²SCAN+rVV10 converged them, and any other method is a single point on those. This sort of step hasn't been checked against measurements. In a related check of 14 measured bonds of H, O, Cl and I atoms to metals, r²SCAN+rVV10 overbound by a mean 12% (28% in the four with a halogen), where RPBE erred by 5%. RPBE has no dispersion term, so can put a state that dispersion binds, as it does a large adsorbed molecule, far too high. The methods' agreement is therefore also counted without it."], "members": [{"member": "F", "note": "Its own record lists a doubt.", "r²SCAN+rVV10": 0.53, "rev-vdW-DF2": 0.46, "RPBE": 0.31}, {"member": "Cl", "note": "Its own record lists a doubt. One of its adsorbed product's ligands still sits in a hollow of the terrace.", "r²SCAN+rVV10": 0.71, "rev-vdW-DF2": 0.71, "RPBE": 0.69}], "agreement": {"margin": 0.03, "all methods but RPBE": {"on_each_member's_sign": {"agree": 2, "disagree": 0}, "on_each_pair's_order": {"agree": 1, "disagree": 0}}, "all methods": {"on_each_member's_sign": {"agree": 2, "disagree": 0}, "on_each_pair's_order": {"agree": 1, "disagree": 0}}, "rev-vdW-DF2 against r²SCAN+rVV10": {"on_each_member's_sign": {"agree": 2, "disagree": 0}, "on_each_pair's_order": {"agree": 1, "disagree": 0}, "mean_difference": -0.035, "mean_absolute_difference_as_percent_of_the_mean_size": 5.6, "mean_absolute_difference_in_changes_between_members_as_percent_of_their_mean_size": 38.9}, "RPBE against r²SCAN+rVV10": {"on_each_member's_sign": {"agree": 2, "disagree": 0}, "on_each_pair's_order": {"agree": 1, "disagree": 0}, "mean_difference": -0.12, "mean_absolute_difference_as_percent_of_the_mean_size": 19.4, "mean_absolute_difference_in_changes_between_members_as_percent_of_their_mean_size": 111.1}}}, {"quantity": "the desorption energy of the lowest adsorbed product found, in eV", "methods_and_checks": ["Plane-wave PAW DFT on slabs in the DFT code, with no zero-point terms. A learned potential proposed the structures, r²SCAN+rVV10 converged them, and any other method is a single point on those. This sort of step hasn't been checked against measurements. In a related check of 14 measured bonds of H, O, Cl and I atoms to metals, r²SCAN+rVV10 overbound by a mean 12% (28% in the four with a halogen), where RPBE erred by 5%. RPBE has no dispersion term, so can put a state that dispersion binds, as it does a large adsorbed molecule, far too high. The methods' agreement is therefore also counted without it."], "members": [{"member": "F", "note": "Its own record lists a doubt.", "r²SCAN+rVV10": 4.59, "rev-vdW-DF2": 4.4, "RPBE": 3.1}, {"member": "Cl", "note": "Its own record lists a doubt. One of its adsorbed product's ligands still sits in a hollow of the terrace.", "r²SCAN+rVV10": 5.32, "rev-vdW-DF2": 5.08, "RPBE": 3.26}], "agreement": {"margin": 0.03, "all methods but RPBE": {"on_each_member's_sign": {"agree": 2, "disagree": 0}, "on_each_pair's_order": {"agree": 1, "disagree": 0}}, "all methods": {"on_each_member's_sign": {"agree": 2, "disagree": 0}, "on_each_pair's_order": {"agree": 1, "disagree": 0}}, "rev-vdW-DF2 against r²SCAN+rVV10": {"on_each_member's_sign": {"agree": 2, "disagree": 0}, "on_each_pair's_order": {"agree": 1, "disagree": 0}, "mean_difference": -0.215, "mean_absolute_difference_as_percent_of_the_mean_size": 4.3, "mean_absolute_difference_in_changes_between_members_as_percent_of_their_mean_size": 6.8}, "RPBE against r²SCAN+rVV10": {"on_each_member's_sign": {"agree": 2, "disagree": 0}, "on_each_pair's_order": {"agree": 1, "disagree": 0}, "mean_difference": -1.78, "mean_absolute_difference_as_percent_of_the_mean_size": 35.8, "mean_absolute_difference_in_changes_between_members_as_percent_of_their_mean_size": 78.1}}}, {"quantity": "the reaction energy, to the product in the gas, in eV", "methods_and_checks": ["Plane-wave PAW DFT on slabs in the DFT code, with no zero-point terms. A learned potential proposed the structures, r²SCAN+rVV10 converged them, and any other method is a single point on those. This sort of step hasn't been checked against measurements. In a related check of 14 measured bonds of H, O, Cl and I atoms to metals, r²SCAN+rVV10 overbound by a mean 12% (28% in the four with a halogen), where RPBE erred by 5%. RPBE has no dispersion term, so can put a state that dispersion binds, as it does a large adsorbed molecule, far too high. The methods' agreement is therefore also counted without it."], "members": [{"member": "F", "note": "Its own record lists a doubt.", "r²SCAN+rVV10": 5.12, "rev-vdW-DF2": 4.86, "RPBE": 3.4}, {"member": "Cl", "note": "Its own record lists a doubt. One of its adsorbed product's ligands still sits in a hollow of the terrace.", "r²SCAN+rVV10": 6.03, "rev-vdW-DF2": 5.79, "RPBE": 3.95}], "agreement": {"margin": 0.03, "all methods but RPBE": {"on_each_member's_sign": {"agree": 2, "disagree": 0}, "on_each_pair's_order": {"agree": 1, "disagree": 0}}, "all methods": {"on_each_member's_sign": {"agree": 2, "disagree": 0}, "on_each_pair's_order": {"agree": 1, "disagree": 0}}, "rev-vdW-DF2 against r²SCAN+rVV10": {"on_each_member's_sign": {"agree": 2, "disagree": 0}, "on_each_pair's_order": {"agree": 1, "disagree": 0}, "mean_difference": -0.25, "mean_absolute_difference_as_percent_of_the_mean_size": 4.5, "mean_absolute_difference_in_changes_between_members_as_percent_of_their_mean_size": 2.2}, "RPBE against r²SCAN+rVV10": {"on_each_member's_sign": {"agree": 2, "disagree": 0}, "on_each_pair's_order": {"agree": 1, "disagree": 0}, "mean_difference": -1.9, "mean_absolute_difference_as_percent_of_the_mean_size": 34.1, "mean_absolute_difference_in_changes_between_members_as_percent_of_their_mean_size": 39.6}}}]}